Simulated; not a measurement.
{"formula": "C14H15O22S4Sc3", "space_group": "P-1", "property": "Bader charges", "method": {"name": "r²SCAN+rVV10, with Bader's analysis of the density", "program": "our DFT code", "known_error": "In our tests on over 100 crystals, our DFT code's and VASP's mean charges of an element differed by 0.01 e in the median, and by about 0.3 e at most, in perchlorates, where our DFT code's match a calculation with all the electrons."}, "notes": ["Sites are numbered by element in the order of the structure's list, and are given only where an element's atoms differ by 0.05 e or more.", "A Bader charge is not an oxidation state: in a salt it's usually smaller, and in an alloy it also counts how the atoms share the space.", "Our own script averages the atoms' charges, and gives any maximum of the density on a bond between two like atoms of a non-metal or metalloid to those atoms.", "The remaining notes are on the crystal's structure and ground state.", "The gap in r²SCAN+rVV10 is typically 20 to 30% too narrow, by our tests."], "values": {"mean_charges_e": {"Sc": 2.21, "H": 0.44, "C": 0.2, "O": -1.35, "S": 3.42}, "charges_of_unlike_sites_e": {"H1": 0.65, "H2": 0.63, "H3": 0.64, "H4": 0.14, "H5": 0.13, "H6": 0.65, "H7": 0.13, "H8": 0.66, "C1": 1.74, "C2": 0.01, "C3": 0.01, "C4": 0.01, "C5": -0.18, "C6": -0.18, "C7": 0.01, "O1": -1.28, "O2": -1.31, "O3": -1.28, "O4": -1.28, "O5": -1.43, "O6": -1.41, "O7": -1.42, "O8": -1.28, "O9": -1.4, "O10": -1.4, "O11": -1.39}, "mean_basin_volumes_Å3": {"Sc": 8.4, "H": 3.6, "C": 9.4, "O": 17.0, "S": 5.1}}, "structure": {"cell": {"a": 7.384, "b": 9.182, "c": 9.662, "alpha": 100.47, "beta": 97.7, "gamma": 105.63}, "sites": [["Sc", "1a", 0, 0, 0], ["Sc", "2i", 0.0518, 0.3914, 0.2363], ["H", "1c", 0, 0.5, 0], ["H", "2i", 0.1231, 0.4231, 0.8749], ["H", "2i", 0.1764, 0.7837, 0.9921], ["H", "2i", 0.1875, 0.8241, 0.3453], ["H", "2i", 0.2576, 0.2719, 0.6105], ["H", "2i", 0.4269, 0.4953, 0.1573], ["H", "2i", 0.3994, 0.9179, 0.7999], ["H", "2i", 0.4252, 0.4119, 0.2871], ["C", "2i", 0.1466, 0.1065, 0.3367], ["C", "2i", 0.2218, 0.055, 0.4645], ["C", "2i", 0.2332, 0.9042, 0.4496], ["C", "2i", 0.2721, 0.1563, 0.5996], ["C", "2i", 0.2963, 0.8573, 0.5712], ["C", "2i", 0.3383, 0.1066, 0.7183], ["C", "2i", 0.3528, 0.9573, 0.7058], ["O", "2i", 0.011, 0.4594, 0.877], ["O", "2i", 0.0657, 0.7953, 0.9328], ["O", "2i", 0.1114, 0.2347, 0.3583], ["O", "2i", 0.1211, 0.0177, 0.2147], ["O", "2i", 0.1606, 0.5749, 0.428], ["O", "2i", 0.2098, 0.6244, 0.6887], ["O", "2i", 0.2718, 0.133, 0.9742], ["O", "2i", 0.3433, 0.4367, 0.2113], ["O", "2i", 0.3485, 0.3685, 0.8807], ["O", "2i", 0.4037, 0.7483, 0.0519], ["O", "2i", 0.4818, 0.6512, 0.5735], ["S", "2i", 0.2891, 0.6626, 0.5631], ["S", "2i", 0.3956, 0.2263, 0.8935]], "relaxed_in": "r²SCAN+rVV10", "starting_structure": "a measured one from the Crystallography Open Database"}, "ground_state": {"method": "r²SCAN+rVV10", "program": "our DFT code", "energy_above_hull_meV_per_atom": 128, "magnetic_order": "none"}, "run_times": {"this_property": ["Our DFT code, r²SCAN+rVV10 single point with Bader charges (58 atoms, 72 k-points): 46 s on 16 vCPUs (AMD EPYC)."]}}